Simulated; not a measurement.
{"formula": "Hg2InF8", "space_group": "C2/m", "property": "a calculation that gave no result", "of": {"calculation": "a fit to the energies of spin orders", "settings": {"transition": "Curie"}}, "method": {"name": "a fit to the energies of spin orders, for the crystal as relaxed in r²SCAN+rVV10", "program": "The DFT code for the ground state"}, "notes": ["The remaining notes are on the crystal's structure and ground state.", "r²SCAN+rVV10 can choose the wrong magnetic order, or give one to a crystal that really has none."], "caution": "The crystal's structure or ground state is in some doubt; see the notes after the results.", "structure": {"cell": {"a": 9.303, "b": 7.226, "c": 4.999, "beta": 105.28}, "sites": [["Hg", "4i", 0.3206, 0, 0.5526], ["In", "2a", 0, 0, 0], ["F", "4i", 0.1654, 0, 0.7955], ["F", "4i", 0.4373, 0, 0.2376], ["F", "8j", 0.1321, 0.187, 0.2734]], "relaxed_in": "r²SCAN+rVV10", "starting_structure": "a calculated one from the Alexandria database"}, "ground_state": {"method": "r²SCAN+rVV10", "program": "dft", "energy_above_hull_meV_per_atom": 76, "magnetic_order": "ferromagnetic", "kind_of_order_is_decided_in_this_method": false}, "notes_on_the_results": {"notes": ["The calculation in r²SCAN+rVV10 gave no ordering temperature. The couplings were to be fitted to the energies of collinear orders. 12 runs were made, in cells of up to 22 atoms, of which 8 are left out, for moments that changed their sizes or directions. The k-meshes have 60 to 120 points. That leaves too few to fix the couplings, so there are no values. Spins that turn over or change size with their order don't follow a Heisenberg model.", "The remaining notes are on the crystal's structure and ground state.", "Started from a learned potential's guess instead, DFT relaxes the crystal into another form, with space group C2/m and 14.02 Å³ per atom, which is 11 meV per atom lower, and which the energy above the hull doesn't count.", "The magnetic order is undecided, since the lowest states are too close to rank with confidence.", "The gap depends on the order: in r²SCAN+rVV10 and on the same k-points, another state, with opposed spins and no net moment, has a gap that is 0.15 eV wider.", "In r²SCAN+rVV10, a gap as narrow as this crystal's is often half the real one, or less."]}, "run_times": {"this_calculation": ["r²SCAN+rVV10 single point, 14 runs (spin-polarised): from 5 s to 20 s (both of those: 11 atoms, 120 k-points) on 16 vCPUs, summing to 3.1 min."]}}